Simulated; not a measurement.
{"formula": "YAgO2", "space_group": "R-3m", "property": "quasiparticle band gap", "method": {"name": "G₀W₀ from r²SCAN with the DFT code's correction for the incomplete basis, without phonons or spin–orbit coupling, but for the values that name the coupling", "program": "The DFT code, with the basis correction from", "known_error": "In our tests on 29 compounds of Ag, G₀W₀ from r²SCAN with the basis correction and the self-energy's diagonal alone missed 16 measured band gaps by 0.2 eV on average (by 7% in the median) and by 0.4 at worst, and was too wide in 4 and too narrow in 12. It lay from 0.27 eV below to 0.70 eV above the 13 measured optical gaps, which excitons can lower, and differed from them by 9% in the median. Spin–orbit coupling was included in those tests."}, "notes": ["For the gap with spin–orbit coupling, each band edge is moved as the coupling moves it in r²SCAN.", "Excitons absorb light below this gap: by some tens of meV in a covalent semiconductor, by up to several tenths of an eV in an oxide, and by 1 to 4 eV where molecular ions or separate groups, such as NO₂⁻ or VO₄³⁻, hold them.", "Coordinates of k are in the reciprocal axes of the conventional cell."], "structure": {"cell": {"a": 3.504, "c": 18.614}, "sites": [["Ag", "3a", 0, 0, 0], ["Y", "3b", 0, 0, 0.5], ["O", "6c", 0, 0, 0.1106]], "relaxed_in": "r²SCAN", "starting_structure": "a calculated one from the Open Quantum Materials Database"}, "values": {"band_gap_eV": 4.38, "gap_type": "indirect", "valence_top_at": "zone-boundary point k = (0.5, 0, 0.5)", "conduction_bottom_at": "Γ", "least_direct_gap_eV": 4.99, "least_direct_gap_at": "zone-boundary point k = (0.5, 0, 0.5)", "numerical_error_eV": 0.25, "quasiparticle_weight_at_valence_top": 0.76, "quasiparticle_weight_at_conduction_bottom": 0.79, "gap_between_the_same_states_in_r²SCAN_eV": 2.86, "gap_between_the_same_states_with_bare_exchange_eV": null, "band_gap_with_spin_orbit_eV": 4.36, "least_direct_gap_with_spin_orbit_eV": 4.96}, "ground_state": {"method": "r²SCAN", "program": "dft", "energy_above_hull_meV_per_atom": 0, "band_gap_eV": 2.86, "magnetic_order": "none"}, "notes_on_the_results": {"notes": ["On 108 k-points, with the screening and the empty bands cut off at 100 eV, G₀W₀'s gap is an unconverged 4.15 eV between the final edge states. Extrapolating the mesh, from 32 and 108 points, changes that by 0.00 eV. The DFT code's own correction for the incomplete basis, taken from two further runs on that finer mesh, one without it and one with it and with the program's own choice of bands and screening cutoff, changes it by +0.23 eV. An edge lies between the mesh's points, where the correction is interpolated. The numerical error is about ±0.25 eV, mostly from the basis. The basis's share of that error isn't measured for this crystal, but is taken as 40% of the correction, and at least 0.25 eV.", "An edge lies at a k-point that only the coarser mesh has, so the gap with bare exchange isn't given.", "The compact d levels of Ag converge very slowly with the basis in GW, so where they form a band edge, the gap rests on the DFT code's correction for that basis, and may be off by a few tenths of an eV.", "As is usual, this G₀W₀ takes only the self-energy's diagonal, and linearises the quasiparticle equation. The weights Z are from the runs without the basis correction.", "The DFT code gives the quasiparticle levels and their correction for the basis, and our own scripts extrapolate them in k-points and interpolate them onto a denser mesh of k-points."]}, "run_times": {"this_property": ["G₀W₀@r²SCAN quasiparticle energies with their ground state, 2 runs (4 atoms, 171 bands, 100 eV screening cutoff): 7 s (32 k-points) and 22 s (108 k-points) on 4 vCPUs (Intel Xeon).", "r²SCAN single point with band energies, 2 runs (4 atoms, 196 k-points): 6 s (bands at 14 k-points) and 7 s (bands at 1 k-point) on 4 vCPUs (Intel Xeon).", "G₀W₀@r²SCAN quasiparticle energies without the basis correction, with their ground state (4 atoms, 108 k-points, 171 bands, 100 eV screening cutoff): 53 s on 4 vCPUs (Intel Xeon).", "G₀W₀@r²SCAN quasiparticle energies with the basis correction, with their ground state (4 atoms, 108 k-points, 130 bands, 101 eV screening cutoff): 50 s on 4 vCPUs (Intel Xeon).", "r²SCAN+SOC single point with band energies (4 atoms, 196 k-points, with a search for the band edges over many further k-points): 14 s on 4 vCPUs (Intel Xeon).", "Together these used 11 vCPU-minutes."]}}